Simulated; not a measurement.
{"formula": "C8H18N2O4", "space_group": "C2/m", "property": "spin–orbit splittings at the band edges", "method": {"name": "r²SCAN with spin–orbit coupling", "program": "dft", "known_error": "In our tests on 11 semiconductors with no atom heavier than tellurium, r²SCAN's split-off energies were typically 5% under the measured ones (in Carrier and Wei, arXiv:cond-mat/0403409), while its gaps are usually too narrow, and its spin splittings have had only one test against measurement (Sakano et al., arXiv:1205.3005)."}, "notes": ["The bands, and so the gap, were made self-consistent with spin–orbit coupling, with no atom moved.", "The crystal has an inversion, which with time reversal keeps every level twofold, so no band's spins are split.", "Coordinates of k are in the reciprocal axes of the conventional cell.", "The remaining notes are on the crystal's structure and ground state.", "In a crystal of molecules, the gap in r²SCAN+rVV10 was typically 35 to 45% narrower than by G₀W₀ in our tests."], "structure": {"cell": {"a": 13.381, "b": 6.762, "c": 5.705, "beta": 102.02}, "sites": [["C", "4i", 0.1715, 0, 0.0521], ["C", "4i", 0.2524, 0, 0.9018], ["C", "8j", 0.0464, 0.3187, 0.4435], ["H", "4i", 0.0947, 0, 0.9407], ["H", "4i", 0.327, 0, 0.5646], ["H", "4i", 0.367, 0, 0.2949], ["H", "8j", 0.0242, 0.3181, 0.2479], ["H", "8j", 0.095, 0.1914, 0.5044], ["H", "8j", 0.1812, 0.1301, 0.1677], ["O", "4i", 0.2244, 0, 0.6763], ["O", "4i", 0.3451, 0, 0.0092], ["N", "4i", 0.3923, 0, 0.4853]], "relaxed_in": "r²SCAN+rVV10", "starting_structure": "a measured one from the Crystallography Open Database"}, "values": {"r²SCAN_gap_without_the_coupling_eV": 5.41, "r²SCAN_gap_with_the_coupling_eV": 5.41, "valence_top_at": "zone-boundary point k = (0.5, 0.5, −0.5)", "conduction_bottom_at": "near k = (0.29, 0, 0.04)", "valence_spin_splitting_meV": 0, "valence_spin_splitting_coefficient_α_eV_Å": 0, "conduction_spin_splitting_meV": 0, "conduction_spin_splitting_coefficient_α_eV_Å": 0}, "ground_state": {"method": "r²SCAN+rVV10", "program": "dft", "energy_above_hull_meV_per_atom": 95, "magnetic_order": "none"}, "notes_on_the_results": {"notes": ["Without the coupling, neither edge is a threefold level that lies clear of the other bands, so no split-off energy is given.", "The remaining notes are on the crystal's structure and ground state.", "Its volume ends 6% smaller than in the measured structure from which it began. The calculation leaves out thermal and zero-point expansion."]}, "run_times": {"this_property": ["r²SCAN single point (32 atoms, 48 k-points): 15 s on 4 vCPUs (Intel Xeon).", "r²SCAN single point (32 atoms, 189 k-points): 11 s on 16 vCPUs (Intel Xeon).", "r²SCAN single point with band energies, 4 runs (32 atoms, 48 k-points): from 3 s to 7 s (both of those: bands at 10 k-points) on 16 vCPUs, summing to 22 s.", "r²SCAN+SOC single point with band energies (32 atoms, 48 k-points, with a search for the band edges over many further k-points): 17 s on 16 vCPUs (Intel Xeon).", "Together these used 14 vCPU-minutes."]}}